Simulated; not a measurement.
{"formula": "CaPt2GeSi", "space_group": "P4/nmm", "property": "relaxed structure and formation energy", "method": {"name": "r²SCAN", "program": "our DFT code", "known_error": "On alloys and other crystals with few anions or none in our tests, it missed measured formation enthalpies by 0.05 eV per atom and volumes by 1.5% on average. Its competing phases and elements may have used any of our builds. Put on one zero, their energies agreed within 0.13 meV per atom in nine of ten, but about one magnetic run in fifty ended in another state."}, "notes": ["A learned potential took the relaxation's first steps, and DFT finished it. No distortion of lower symmetry was looked for, except any that an order of spins or orbitals brings, so the crystal may be unstable against one.", "The values with spin–orbit coupling rest on a further run, with no atom moved. All the others leave it out. In our tests on six compounds, our DFT code and VASP differed by 0.01 eV per atom on average in the coupling's effect on the formation energy.", "The hull is built from a list of measured and predicted phases of these elements, in the same method. Most of those were relaxed by a learned potential and then loosely by DFT, which in a few left the potential's cell as it was.", "In our tests the cohesive energies of 22 transition metals missed by 0.4 eV per atom on average, and a compound carries its elements' errors in proportion.", "The states at the Fermi level are averaged over about 0.1 eV.", "A label such as Pt1 counts that element's sites, in the structure's order.", "The formation energy is relative to fcc Ca, fcc Pt, diamond Ge and diamond Si."], "caution": "Some of these results are doubtful; see the notes after them.", "values": {"formation_energy_eV_per_atom": -0.919, "energy_above_hull_meV_per_atom": 11, "cohesive_energy_eV_per_atom": 5.32, "band_gap_eV": 0.0, "states_at_fermi_level_per_eV_per_atom": 0.44, "unenhanced_sommerfeld_coefficient_mJ_per_K2_per_mol_of_atoms": 1.03, "density_g_per_cm3": 9.77, "volume_Å3_per_atom": 18.06, "magnetic_order": "none", "formation_energy_with_spin_orbit_eV_per_atom": -0.906, "band_gap_with_spin_orbit_eV": 0.0, "states_at_fermi_level_with_spin_orbit_per_eV_per_atom": 0.45, "dimensions_of_bonding": 3, "is_polar": false, "nearest_neighbours_Å": {"Pt–Si": 2.43, "Pt–Ge": 2.49, "Ca–Ge": 3.22}, "neighbours": {"Ca": "4 Ge at 3.22 Å, 8 Pt (4 at 3.24 and 4 at 3.36 Å) and 4 Si at 3.25 Å", "Pt1": "4 Ge at 2.53 Å, 4 Pt at 2.98 Å and 4 Ca at 3.36 Å", "Pt2": "4 Si at 2.43 Å, 1 Ge at 2.49 Å and 4 Ca at 3.24 Å", "Ge": "5 Pt (1 at 2.49 and 4 at 2.53 Å) and 4 Ca at 3.22 Å", "Si": "4 Pt at 2.43 Å, 4 Si at 2.98 Å and 4 Ca at 3.25 Å"}, "lowest_mixture_of_other_formulas": [{"formula": "CaPt2Ge2", "space_group": "P2_1/c", "share_of_atoms": 0.5, "formation_energy_eV_per_atom": -0.848, "structure_is_from": "OQMD"}, {"formula": "CaPt2Si2", "space_group": "P4/nmm", "share_of_atoms": 0.5, "formation_energy_eV_per_atom": -1.013, "structure_is_by_analogy": true}], "energy_above_that_mixture_meV_per_atom": 11}, "structure": {"origin_choice": 2, "cell": {"a": 4.209, "c": 10.193}, "sites": [["Ca", "2c", 0.25, 0.25, 0.2565], ["Pt", "2a", 0.75, 0.25, 0], ["Pt", "2c", 0.25, 0.25, 0.6188], ["Ge", "2c", 0.25, 0.25, 0.8631], ["Si", "2b", 0.75, 0.25, 0.5]], "relaxed_in": "r²SCAN", "before_relaxation": {"source": "a calculated one from the Open Quantum Materials Database", "space_group": "P4/nmm", "origin_choice": 2, "cell": {"a": 4.252, "c": 10.208}, "sites": [["Ca", "2c", 0.25, 0.25, 0.255], ["Pt", "2a", 0.75, 0.25, 0], ["Pt", "2c", 0.25, 0.25, 0.6174], ["Ge", "2c", 0.25, 0.25, 0.8628], ["Si", "2b", 0.75, 0.25, 0.5]]}}, "notes_on_the_results": {"notes": ["In a separate calculation of its elastic constants at 0 K, a strain lowered the structure's energy, so it came out mechanically unstable. These values are for it undistorted.", "Another structure of this formula, one from OQMD in space group P4/nmm too but with its atoms arranged differently, lies 11 meV per atom below the crystal. That structure has a formation energy of −0.931 eV per atom and 18.0 Å³ per atom, and is listed with 10 atoms in its primitive cell. On its own mesh of k-points, that structure's gap is zero in r²SCAN.", "No lower state came from starting with parallel or opposed spins."]}, "run_times": {"relaxation_and_ground_state": ["The learned potential PET-MAD, first guess at the structure, which DFT may not use (10 atoms): 10 s on 4 vCPUs (AMD EPYC).", "Our DFT code, r²SCAN single point, 9 runs (10 atoms): from 9 s (196 k-points, light settings) to 21 s (196 k-points, spin-polarised, light settings) on 4 vCPUs (AMD EPYC), summing to 2.0 min.", "Our DFT code, r²SCAN single point, 3 runs (20 atoms, spin-polarised, light settings): from 14 s (98 k-points) to 19 s (108 k-points) on 16 vCPUs (AMD EPYC), summing to 51 s.", "Our DFT code, r²SCAN relaxation (10 atoms, 200 k-points, 6 steps): 19 s on 4 vCPUs (AMD EPYC).", "Our DFT code, r²SCAN single point with band energies (10 atoms, 256 k-points, bands at 126 k-points): 10 s on 16 vCPUs (AMD EPYC).", "Our DFT code, r²SCAN single point with density of states (10 atoms, 147 k-points, 1,176-point k-mesh for the density of states): 14 s on 4 vCPUs (AMD EPYC).", "Our DFT code, r²SCAN+SOC single point with density of states (10 atoms, 147 k-points, 1,176-point k-mesh for the density of states): 30 s on 16 vCPUs (AMD EPYC).", "Together these used 35 vCPU-minutes."]}}